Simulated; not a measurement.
{"title": "Diffusion of Re through HfB₂, by Hf vacancies", "series": ["Guests in HfB₂, on the Hf site", "Re in conducting borides, oxides and phosphides, on a metal's site"], "method": "Plane-wave PAW DFT in our DFT code, in a neutral periodic cell of the ideal crystal, of fixed size, at 0 K, with no zero-point energy or spin–orbit coupling. The learned potential PET-OMat-S 1.0 proposed starting structures, and gives none of the values. r²SCAN relaxed them with quicker settings: a 2×2×2 k-mesh, a smearing of 0.2 eV, coarser grids, larger cores for a host's late metals, and plane waves that fade out around 390 eV. r²SCAN's energies are single points at those structures, on a 5×5×5 mesh (interpolated from a coarser one) with that cutoff at 450 eV and a search for lower electronic and magnetic states, and are extrapolated from a smearing of 0.1 eV to none. PBEsol, RPBE and optB86b-vdW gave single points on the coarse mesh, with spin only where r²SCAN has moments and with those structures stretched to each one's own lattice, and take r²SCAN's correction for the mesh.", "search": "The potential found 9 forms and tried 56 paths between them. r²SCAN then made 16 relaxations, screened the saddles that could matter by single points, and made 12 climbing-image elastic bands, from bent starts. No saddle's vibrations were calculated. The search allows one vacancy, within 5.7 Å of the guest, and at most one host atom on a wrong site, so it leaves out clusters of vacancies. This is diffusion through the perfect lattice, while in a real film grain boundaries are often much faster.", "definitions": "The migration barrier is the highest saddle of the lowest path found on which the guest can travel without end, over the defect's lowest form. The pair has to travel as a whole, so the vacancy must also get round the guest, or leave it and come back. A binding energy is positive where the two attract. The activation energies are the highest saddle over the lone guest on its site, with and without the cost of making the vacancy, and hold at low temperature while few guests are paired. But where a vacancy costs less than the binding energy, most guests on these sites are paired in equilibrium, so the one with equilibrium vacancies counts from the pair, and equals the migration barrier. Clusters aren't allowed for. A guest that prefers another sort of site has to pay that difference too. A removed host atom goes to a reservoir at either of two limits. Each is where the host meets that pure element (hexagonal close-packed Hf; α-rhombohedral B) or, if that comes first, where the other element's vacancies cost nothing. Each method has its own limits, which are named as in r²SCAN. These are outer bounds, which ignore antisites, the host's other compounds and any that the guest would form. A relaxation volume is by how much the defect would swell the crystal at a fixed shape (which the bulk modulus also assumes), and directions are on the conventional cell's three axes.", "known_errors": "Against measurements, the main method's activation energies with equilibrium vacancies, taken at a pure element's chemical potential or midway between the two and not at these records' narrower limits, were 51% off on average (2.25 eV, and at worst 101% too high, for Mo in MoSi₂) for 10 cases in TiC, ZrC, NbC, NiAl, MoSi₂, TiSi₂, CoSi₂ and TiN, and 9 were too high. That misses our mark for the values. The other functionals erred alike. The cell's size and the search's limits explain a part. The rest, which wasn't tested, is probably that real samples are off stoichiometry, and diffuse by clusters of defects or along boundaries. So diffusion in a real film may be many decades faster. The barrier wasn't checked apart from the other terms. In tests, a final mesh 1.6 times as dense moved 9 barriers by 0.01 eV on average (0.4% of their size, and 0.03 eV at most), and 21 vacancies' formation energies by 0.03 eV on average (1.4% of their size, and 0.13 eV at most). Cells of twice the size moved 14 barriers by 0.09 eV on average (3.0% of their size, and 0.39 eV at most), and 12 vacancies' formation energies by 0.07 eV on average (2.3% of their size, and 0.29 eV at most). VASP in our DFT code's place moved 7 barriers by 0.01 eV on average (0.3% of their size, and 0.02 eV at most), and 4 vacancies' formation energies by 0.01 eV on average (0.3% of their size, and 0.02 eV at most). The search can miss a lower path or form. Of 53 routes that a test searched again, twice as hard and with other potentials, 4 ended with a saddle or a resting form over 0.1 eV lower, and 2 with one that much higher, by up to 23% of the barrier. Binding energies are less sure in proportion. The denser mesh moved 7 of them by 0.03 eV on average (9% of their size, and 0.06 eV at most), and the larger cells moved 10 by 0.04 eV (10%, and 0.14 eV at most).", "host": {"name": "HfB₂", "structure": "AlB₂ type", "space_group": "P6/mmm (191)", "r²SCAN lattice constants, Å": [3.137, 3.137, 3.479], "r²SCAN bulk modulus, GPa": 258, "supercell": "192 sites, at least 12.55 Å from their images", "formation energy, eV per atom": {"r²SCAN": -1.07, "PBEsol": -1.08, "RPBE": -0.98, "optB86b-vdW": -1.04}, "r²SCAN mean Bader charges, e": {"Hf": 1.69, "B": -0.85}, "r²SCAN chemical potentials, in eV from the pure elements'": {"Hf-rich": {"Hf": 0.0, "B": -1.6}, "B-rich": {"Hf": -3.21, "B": 0.0}}}, "values": {"migration barrier, eV": {"r²SCAN": 6.01, "PBEsol": 6.35, "RPBE": 5.78, "optB86b-vdW": 6.0}, "vacancy's formation energy, eV": {"against pure Hf": {"r²SCAN": 4.62, "PBEsol": 5.1, "RPBE": 4.33, "optB86b-vdW": 4.76}, "Hf-rich": {"r²SCAN": 4.62, "PBEsol": 5.1, "RPBE": 4.33, "optB86b-vdW": 4.76}, "B-rich": {"r²SCAN": 1.41, "PBEsol": 1.86, "RPBE": 1.39, "optB86b-vdW": 1.63}}, "activation energy with equilibrium vacancies, eV": {"Hf-rich": {"r²SCAN": 9.84, "PBEsol": 10.63, "RPBE": 9.34, "optB86b-vdW": 9.97}, "B-rich": {"r²SCAN": 6.63, "PBEsol": 7.4, "RPBE": 6.41, "optB86b-vdW": 6.85}}, "binding energy of the lowest pair, eV": {"r²SCAN": 0.79, "PBEsol": 0.82, "RPBE": 0.77, "optB86b-vdW": 0.79}, "activation energy at a fixed concentration of vacancies, eV": {"r²SCAN": 5.22, "PBEsol": 5.53, "RPBE": 5.01, "optB86b-vdW": 5.22}, "r²SCAN binding energy of a pair 5.43 Å apart, partly with the quicker settings, eV": 0.19, "the path's highest hop that moves the guest": {"in which": "the guest moves 3.05 Å", "its top over the lowest pair, eV": {"r²SCAN": 5.87, "PBEsol": 6.35, "RPBE": 5.69, "optB86b-vdW": 6.0}}, "directions": "That barrier is for travel within the (0 0 1) plane or any equivalent. A vacancy that goes further than 5.7 Å from the guest wasn't tried, and might open more directions at that barrier.", "migration barrier in all three dimensions (an upper bound), eV": {"r²SCAN": 9.11, "PBEsol": 9.25, "RPBE": 8.6, "optB86b-vdW": 9.01}, "agreement": "r²SCAN, PBEsol, RPBE and optB86b-vdW put the migration barrier from 5.78 to 6.35 eV, a spread of 9% of r²SCAN's value."}, "rates": {"about": "Each is log₁₀ of a rate in s⁻¹, as ν exp(−E/kT) with that functional's energy. ν is 4.2 THz, the frequency in a sine-shaped well of the limiting hop's r²SCAN height, length and mass. That leaves out the entropy and the number of equivalent hops, which can add two or more decades, and an error of 0.1 eV is 0.75 decades at 400 °C.", "one pair's passages over the highest saddle": {"100 °C": {"r²SCAN": -68.6, "PBEsol": -73.2, "RPBE": -65.4, "optB86b-vdW": -68.5}, "400 °C": {"r²SCAN": -32.4, "PBEsol": -34.9, "RPBE": -30.6, "optB86b-vdW": -32.3}, "800 °C": {"r²SCAN": -15.6, "PBEsol": -17.2, "RPBE": -14.5, "optB86b-vdW": -15.6}}}, "the lowest form, in r²SCAN": {"form": "The guest is on a site of Hf, 0.05 Å from its centre. Empty site: Hf (3.1 Å from the guest).", "guest's nearest atoms' distances, Å": {"B": [2.44, 2.44, 2.44, 2.44, 2.48, 2.48, 2.49, 2.49, 2.53, 2.53, 2.53, 2.53], "Hf": [3.09, 3.09, 3.14, 3.15, 3.16]}, "guest's Bader charge, e": 0.56, "guest's Bader volume, Å³": 15.2, "guest's moment, μB": 0.0, "relaxation volume, Å³": -8.9, "atoms around the guest (x y z from it, Å)": "B 0.00 -1.77 1.69; B 0.00 -1.77 -1.69; B -1.53 -0.88 1.69; B -1.53 -0.88 -1.69; B 1.56 -0.86 1.73; B 1.56 -0.86 -1.73; B -1.52 0.92 1.73; B -1.52 0.92 -1.73; B 1.58 0.94 1.74; B 0.02 1.83 1.74; B 1.58 0.94 -1.74; B 0.02 1.83 -1.74; Hf -3.09 0.01 0.00; Hf 1.55 -2.67 0.00; Hf 3.14 0.04 0.00; Hf -1.54 2.75 0.00; Hf 1.58 2.74 0.00; Hf 0.02 0.03 3.48; Hf 0.02 0.03 -3.48"}, "the highest saddle, in r²SCAN": {"on a hop in which": "an atom of Hf moves 3.05 Å", "that atom's nearest atoms' distances, Å": {"B": [2.15, 2.16, 2.34, 2.34, 2.66, 2.66, 2.66, 2.67], "Re": [2.6]}, "guest's nearest atoms' distances, Å": {"B": [2.32, 2.32, 2.4, 2.4, 2.4, 2.41, 2.6, 2.6, 2.61, 2.61, 3.0, 3.01], "Hf": [2.6, 2.9, 2.91]}, "guest's Bader charge, e": 0.21, "guest's Bader volume, Å³": 15.1, "guest's moment, μB": 0.0, "relaxation volume, Å³": -0.2, "atoms around the guest (x y z from it, Å)": "B -0.01 1.52 1.75; B -0.01 1.52 -1.76; B 1.53 0.59 1.75; B 1.53 0.59 -1.75; B -1.54 0.60 1.75; B -1.54 0.59 -1.75; Hf 0.00 -2.60 0.00; B 1.49 -1.24 1.73; B 1.49 -1.24 -1.73; B -1.51 -1.24 1.73; B -1.51 -1.24 -1.73; Hf 1.57 2.44 0.00; Hf -1.58 2.44 0.00; B -0.01 -2.14 2.10; B -0.01 -2.15 -2.11; Hf 3.07 -0.34 0.00; Hf -3.07 -0.34 0.00"}, "path": {"about": "Energies here are r²SCAN's with the quicker settings, over form A, which is the lowest with the final ones. These hops can be repeated without end, and each round advances the guest by 1.57 Å along [0 1 0] on average.", "forms": {"A": {"energy, eV": 0.0, "form": "The guest is on a site of Hf, 0.05 Å from its centre. Empty site: Hf (3.1 Å from the guest)."}}, "hops": [{"from": "A", "to": "A", "in which": "an atom of Hf moves 3.05 Å", "top, eV": 5.94}, {"from": "A", "to": "A", "in which": "the guest moves 3.05 Å", "top, eV": 5.69}]}, "run_times": ["r²SCAN relaxation of the perfect supercell, in our DFT code (192 atoms): 156 s on 16 vCPUs (AMD EPYC).", "r²SCAN single points at the full cutoff, on the fine mesh with a search for lower electronic states, and on the coarse mesh, in our DFT code, 2 runs (191 to 192 atoms): 860 to 1,682 s each on 32 vCPUs (Intel Xeon).", "single points in PBEsol, RPBE, optB86b-vdW, in our DFT code, 2 runs (191 to 192 atoms): 279 to 311 s each on 8 vCPUs (AMD EPYC).", "relaxations of a reference crystal or molecule in each functional, in our DFT code, 8 runs (2 to 36 atoms): 7 to 37 s each on 8 vCPUs (AMD EPYC).", "a search for forms and paths with the learned potential PET-OMat-S 1.0, which only proposes structures (191 atoms): 2,269 s on 8 vCPUs (AMD EPYC).", "a stretch of the search for the lowest path, which is many r²SCAN relaxations and elastic bands, in our DFT code (191 atoms): 1,629 s on one H100.", "r²SCAN single points at the full cutoff, on the fine mesh with a search for lower electronic states, and on the coarse mesh, in our DFT code, 6 runs (191 to 192 atoms): 39 to 54 s each on one H100.", "single points in PBEsol, RPBE, optB86b-vdW, in our DFT code, 2 runs (191 to 192 atoms): 12 to 69 s each on one H100.", "a search for single sites' forms with the learned potential PET-OMat-S 1.0, which only proposes structures, 2 runs (191 to 192 atoms): 144 to 1,089 s each on 4 vCPUs (AMD EPYC).", "r²SCAN relaxations of one site, in our DFT code, 2 runs (191 to 192 atoms): 166 to 624 s each on 8 vCPUs (AMD EPYC, AMD EPYC 9755)."]}